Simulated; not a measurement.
{"material": "amorphous Si₀.₉Al₀.₁O₁.₁₉N₀.₅₁ on 4H-SiC", "family": "amorphous insulators on GaN and silicon carbide", "design": {"channel": "4H-SiC", "host": "Si", "guest": "Al", "share": 0.1, "nitrogen": 0.3}, "what": "one periodic stack of amorphous Si₀.₉Al₀.₁O₁.₁₉N₀.₅₁ and 4H-SiC(0001), with two interfaces", "formula": "Al4C120H24N24O56Si157", "method": "Quenched from the melt with the learned potential PET-MAD, and partly relaxed in r²SCAN with the channel's inner planes held. The barriers use this stack's line-up, HSE06 edges for the channel, and dielectric-dependent PBE0 edges for the vibrating glass. The channel is two mirrored halves, whose backs are capped with hydrogen and face each other across a gap.", "check_against_measurements": {"summary": "Barriers for holes were compared with 18 photoemission values from three groups, mostly of simple oxides on GaN. A change of insulator within one group's values was 0.63 eV off, against 1.03 eV for predicting no change, but among the metal oxides alone it was hardly better than predicting no change. Barriers for electrons failed the same check (1.6 eV off, no better than no change), and oxynitrides, the interface's own dipole and the other properties are unchecked.", "properties": {"barrier for holes": {"bar": "missed, with an error in a change of 0.63 eV, where 0.5 was allowed and predicting no change gives 1.03", "least_change_taken_as_resolved": "0.65 eV"}}, "failed": {"barrier for electrons": "an error in a change of 1.63 eV, against a bar of 0.50 and 1.60 for predicting no change"}}, "known_limit": "Against 12 measured cases on GaN and SiC, ten of this method's conduction edges were within about 0.8 eV, as often high as low. MgO's was about 3 eV too low, and that of an oxide of Al and Ti 1.5 eV too high. So a change in the barrier for electrons between insulators was no better than predicting none.", "caveats": ["By our own rule, a cell is partly crystallised if its cations' strongest Bragg peak is over half a perfect crystal's. Glassy ones have 0.15 to 0.4 of it, and some lie between.", "The hybrid's gaps of these glasses can miss those of real films by about 2 eV either way. Silica's is 9.9 eV against a measured 8.9 (Afanas'ev and Stesmans, 2000), and MgO's barriers on GaN are 2.3 eV for holes and 0.1 for electrons, against a measured 1.2 and 2.8 (Supardan and colleagues, 2019)."], "against_photoemission": "This very pair wasn't compared. In the check's SiO₂ on 4H-SiC, the insulator's conduction edge over the channel's valence edge is 0.13 eV above one group's measured value, and the barrier for holes is 0.88 eV above one group's measured value. Nitrogen moves the valence edge, and this design may miss by another amount.", "quench_ps": 13.8, "partly_crystallised": false, "strongest_bragg_peak_of_the_cations": 0.301, "barriers_ev": {"electrons": 2.081, "holes": 1.885}, "r2scan_gap_at_one_k_point_ev": 2.965, "largest_force_left_ev_angstrom": 0.133, "structure_from_learned_potential": {"lattice_angstrom": [[9.228, 5.328, 0.0], [-9.228, 5.328, 0.0], [0.0, 0.0, 44.581]], "sites_fractional": [["Si", 0.9994, 0.5066, 0.6143], ["Si", 0.1606, 0.831, 0.6141], ["Si", 0.9945, 0.9953, 0.6133], ["Si", 0.1529, 0.3233, 0.6212], ["Si", 0.3359, 0.6661, 0.616], ["Si", 0.3327, 0.1627, 0.6128], ["Si", 0.497, 0.4868, 0.6176], ["Si", 0.662, 0.8323, 0.613], ["Si", 0.4922, 0.9938, 0.6149], ["Si", 0.6702, 0.3282, 0.6144], ["Si", 0.8289, 0.6646, 0.6129], ["Si", 0.8252, 0.1634, 0.614], ["C", 0.1693, 0.6678, 0.6009], ["C", 0.3272, 0.9952, 0.6002], ["C", 0.1639, 0.1663, 0.6025], ["C", 0.3272, 0.4908, 0.6054], ["C", 0.4959, 0.8305, 0.5992], ["C", 0.5012, 0.329, 0.6003], ["C", 0.6591, 0.6604, 0.6019], ["C", 0.8306, 0.9992, 0.6], ["C", 0.6605, 0.1604, 0.5997], ["C", 0.8312, 0.4983, 0.5997], ["C", 0.996, 0.8309, 0.5992], ["C", 0.9968, 0.3339, 0.6028], ["Si", 0.1678, 0.6672, 0.5583], ["Si", 0.3323, 0.9988, 0.5579], ["Si", 0.1663, 0.1678, 0.5589], ["Si", 0.3316, 0.4974, 0.56], ["Si", 0.499, 0.833, 0.5578], ["Si", 0.5007, 0.3331, 0.5581], ["Si", 0.6644, 0.6647, 0.5586], ["Si", 0.8326, 0.0, 0.5579], ["Si", 0.6654, 0.1654, 0.5579], ["Si", 0.8328, 0.4993, 0.5578], ["Si", 0.9996, 0.8331, 0.5575], ["Si", 0.0003, 0.3339, 0.5592], ["C", 0.1667, 0.5, 0.5442], ["C", 0.3333, 0.8333, 0.5442], ["C", 0.1667, 1.0, 0.5442], ["C", 0.3333, 0.3333, 0.5442], ["C", 0.5, 0.6667, 0.5442], ["C", 0.5, 0.1667, 0.5442], ["C", 0.6667, 0.5, 0.5442], ["C", 0.8333, 0.8333, 0.5442], ["C", 0.6667, 1.0, 0.5442], ["C", 0.8333, 0.3333, 0.5442], ["C", 0.0, 0.6667, 0.5442], ["C", 0.0, 0.1667, 0.5442], ["Si", 0.1667, 0.5, 0.5018], ["Si", 0.3333, 0.8333, 0.5018], ["Si", 0.1667, 1.0, 0.5018], ["Si", 0.3333, 0.3333, 0.5018], ["Si", 0.5, 0.6667, 0.5018], ["Si", 0.5, 0.1667, 0.5018], ["Si", 0.6667, 0.5, 0.5018], ["Si", 0.8333, 0.8333, 0.5018], ["Si", 0.6667, 1.0, 0.5018], ["Si", 0.8333, 0.3333, 0.5018], ["Si", 0.0, 0.6667, 0.5018], ["Si", 0.0, 0.1667, 0.5018], ["C", 0.1667, 0.6667, 0.4876], ["C", 0.3333, 0.0, 0.4876], ["C", 0.1667, 0.1667, 0.4876], ["C", 0.3333, 0.5, 0.4876], ["C", 0.5, 0.8333, 0.4876], ["C", 0.5, 0.3333, 0.4876], ["C", 0.6667, 0.6667, 0.4876], ["C", 0.8333, 0.0, 0.4876], ["C", 0.6667, 0.1667, 0.4876], ["C", 0.8333, 0.5, 0.4876], ["C", 0.0, 0.8333, 0.4876], ["C", 0.0, 0.3333, 0.4876], ["Si", 0.1667, 0.6667, 0.4453], ["Si", 0.3333, 0.0, 0.4453], ["Si", 0.1667, 0.1667, 0.4453], ["Si", 0.3333, 0.5, 0.4453], ["Si", 0.5, 0.8333, 0.4453], ["Si", 0.5, 0.3333, 0.4453], ["Si", 0.6667, 0.6667, 0.4453], ["Si", 0.8333, 0.0, 0.4453], ["Si", 0.6667, 0.1667, 0.4453], ["Si", 0.8333, 0.5, 0.4453], ["Si", 0.0, 0.8333, 0.4453], ["Si", 0.0, 0.3333, 0.4453], ["C", 1.0, 0.5, 0.4313], ["C", 0.1667, 0.8333, 0.4313], ["C", 0.0, 0.0, 0.4313], ["C", 0.1667, 0.3333, 0.4313], ["C", 0.3333, 0.6667, 0.4313], ["C", 0.3333, 0.1667, 0.4313], ["C", 0.5, 0.5, 0.4313], ["C", 0.6667, 0.8333, 0.4313], ["C", 0.5, 1.0, 0.4313], ["C", 0.6667, 0.3333, 0.4313], ["C", 0.8333, 0.6667, 0.4313], ["C", 0.8333, 0.1667, 0.4313], ["Si", 1.0, 0.5, 0.3888], ["Si", 0.1667, 0.8333, 0.3888], ["Si", 0.0, 0.0, 0.3888], ["Si", 0.1667, 0.3333, 0.3888], ["Si", 0.3333, 0.6667, 0.3888], ["Si", 0.3333, 0.1667, 0.3888], ["Si", 0.5, 0.5, 0.3888], ["Si", 0.6667, 0.8333, 0.3888], ["Si", 0.5, 1.0, 0.3888], ["Si", 0.6667, 0.3333, 0.3888], ["Si", 0.8333, 0.6667, 0.3888], ["Si", 0.8333, 0.1667, 0.3888], ["C", 0.1667, 0.6667, 0.3746], ["C", 0.3333, 0.0, 0.3746], ["C", 0.1667, 0.1667, 0.3746], ["C", 0.3333, 0.5, 0.3746], ["C", 0.5, 0.8333, 0.3746], ["C", 0.5, 0.3333, 0.3746], ["C", 0.6667, 0.6667, 0.3746], ["C", 0.8333, 0.0, 0.3746], ["C", 0.6667, 0.1667, 0.3746], ["C", 0.8333, 0.5, 0.3746], ["C", 0.0, 0.8333, 0.3746], ["C", 0.0, 0.3333, 0.3746], ["H", 0.1667, 0.6667, 0.3506], ["H", 0.3333, 0.0, 0.3506], ["H", 0.1667, 0.1667, 0.3506], ["H", 0.3333, 0.5, 0.3506], ["H", 0.5, 0.8333, 0.3506], ["H", 0.5, 0.3333, 0.3506], ["H", 0.6667, 0.6667, 0.3506], ["H", 0.8333, 0.0, 0.3506], ["H", 0.6667, 0.1667, 0.3506], ["H", 0.8333, 0.5, 0.3506], ["H", 0.0, 0.8333, 0.3506], ["H", 0.0, 0.3333, 0.3506], ["Si", 0.0005, 0.5123, 0.9999], ["Si", 0.1733, 0.8477, 0.9974], ["Si", 0.0026, 0.0158, 0.9997], ["Si", 0.1701, 0.3468, 0.0015], ["Si", 0.3352, 0.673, 0.0008], ["Si", 0.3347, 0.1828, 0.0001], ["Si", 0.5104, 0.51, 0.9991], ["Si", 0.6695, 0.8425, 0.999], ["Si", 0.5042, 0.003, 0.0013], ["Si", 0.6575, 0.3298, 0.9969], ["Si", 0.8349, 0.6754, 0.0017], ["Si", 0.837, 0.18, 0.0029], ["C", 0.1689, 0.6772, 0.0133], ["C", 0.3365, 0.011, 0.0123], ["C", 0.1679, 0.177, 0.0149], ["C", 0.3397, 0.5082, 0.0135], ["C", 0.5018, 0.8366, 0.0152], ["C", 0.5027, 0.3411, 0.0146], ["C", 0.6713, 0.6779, 0.0141], ["C", 0.8336, 0.0082, 0.0142], ["C", 0.6671, 0.1733, 0.0143], ["C", 0.8284, 0.5021, 0.0126], ["C", 0.0046, 0.8443, 0.0128], ["C", 0.0041, 0.3475, 0.0156], ["Si", 0.167, 0.6687, 0.0562], ["Si", 0.3332, 0.0015, 0.0558], ["Si", 0.1669, 0.1683, 0.0568], ["Si", 0.3347, 0.5011, 0.0563], ["Si", 0.5007, 0.8336, 0.0569], ["Si", 0.5009, 0.3346, 0.0564], ["Si", 0.6672, 0.6685, 0.0565], ["Si", 0.8329, 0.0006, 0.0566], ["Si", 0.6664, 0.1682, 0.0567], ["Si", 0.8314, 0.4992, 0.056], ["Si", 0.0013, 0.8357, 0.0561], ["Si", 0.0009, 0.3363, 0.0572], ["C", 0.1667, 0.5, 0.0705], ["C", 0.3333, 0.8333, 0.0705], ["C", 0.1667, 1.0, 0.0705], ["C", 0.3333, 0.3333, 0.0705], ["C", 0.5, 0.6667, 0.0705], ["C", 0.5, 0.1667, 0.0705], ["C", 0.6667, 0.5, 0.0705], ["C", 0.8333, 0.8333, 0.0705], ["C", 0.6667, 1.0, 0.0705], ["C", 0.8333, 0.3333, 0.0705], ["C", 0.0, 0.6667, 0.0705], ["C", 0.0, 0.1667, 0.0705], ["Si", 0.1667, 0.5, 0.113], ["Si", 0.3333, 0.8333, 0.113], ["Si", 0.1667, 1.0, 0.113], ["Si", 0.3333, 0.3333, 0.113], ["Si", 0.5, 0.6667, 0.113], ["Si", 0.5, 0.1667, 0.113], ["Si", 0.6667, 0.5, 0.113], ["Si", 0.8333, 0.8333, 0.113], ["Si", 0.6667, 1.0, 0.113], ["Si", 0.8333, 0.3333, 0.113], ["Si", 0.0, 0.6667, 0.113], ["Si", 0.0, 0.1667, 0.113], ["C", 0.1667, 0.6667, 0.1271], ["C", 0.3333, 0.0, 0.1271], ["C", 0.1667, 0.1667, 0.1271], ["C", 0.3333, 0.5, 0.1271], ["C", 0.5, 0.8333, 0.1271], ["C", 0.5, 0.3333, 0.1271], ["C", 0.6667, 0.6667, 0.1271], ["C", 0.8333, 0.0, 0.1271], ["C", 0.6667, 0.1667, 0.1271], ["C", 0.8333, 0.5, 0.1271], ["C", 0.0, 0.8333, 0.1271], ["C", 0.0, 0.3333, 0.1271], ["Si", 0.1667, 0.6667, 0.1694], ["Si", 0.3333, 0.0, 0.1694], ["Si", 0.1667, 0.1667, 0.1694], ["Si", 0.3333, 0.5, 0.1694], ["Si", 0.5, 0.8333, 0.1694], ["Si", 0.5, 0.3333, 0.1694], ["Si", 0.6667, 0.6667, 0.1694], ["Si", 0.8333, 0.0, 0.1694], ["Si", 0.6667, 0.1667, 0.1694], ["Si", 0.8333, 0.5, 0.1694], ["Si", 0.0, 0.8333, 0.1694], ["Si", 0.0, 0.3333, 0.1694], ["C", 1.0, 0.5, 0.1834], ["C", 0.1667, 0.8333, 0.1834], ["C", 0.0, 0.0, 0.1834], ["C", 0.1667, 0.3333, 0.1834], ["C", 0.3333, 0.6667, 0.1834], ["C", 0.3333, 0.1667, 0.1834], ["C", 0.5, 0.5, 0.1834], ["C", 0.6667, 0.8333, 0.1834], ["C", 0.5, 1.0, 0.1834], ["C", 0.6667, 0.3333, 0.1834], ["C", 0.8333, 0.6667, 0.1834], ["C", 0.8333, 0.1667, 0.1834], ["Si", 1.0, 0.5, 0.2259], ["Si", 0.1667, 0.8333, 0.2259], ["Si", 0.0, 0.0, 0.2259], ["Si", 0.1667, 0.3333, 0.2259], ["Si", 0.3333, 0.6667, 0.2259], ["Si", 0.3333, 0.1667, 0.2259], ["Si", 0.5, 0.5, 0.2259], ["Si", 0.6667, 0.8333, 0.2259], ["Si", 0.5, 1.0, 0.2259], ["Si", 0.6667, 0.3333, 0.2259], ["Si", 0.8333, 0.6667, 0.2259], ["Si", 0.8333, 0.1667, 0.2259], ["C", 0.1667, 0.6667, 0.2401], ["C", 0.3333, 0.0, 0.2401], ["C", 0.1667, 0.1667, 0.2401], ["C", 0.3333, 0.5, 0.2401], ["C", 0.5, 0.8333, 0.2401], ["C", 0.5, 0.3333, 0.2401], ["C", 0.6667, 0.6667, 0.2401], ["C", 0.8333, 0.0, 0.2401], ["C", 0.6667, 0.1667, 0.2401], ["C", 0.8333, 0.5, 0.2401], ["C", 0.0, 0.8333, 0.2401], ["C", 0.0, 0.3333, 0.2401], ["H", 0.1667, 0.6667, 0.2641], ["H", 0.3333, 0.0, 0.2641], ["H", 0.1667, 0.1667, 0.2641], ["H", 0.3333, 0.5, 0.2641], ["H", 0.5, 0.8333, 0.2641], ["H", 0.5, 0.3333, 0.2641], ["H", 0.6667, 0.6667, 0.2641], ["H", 0.8333, 0.0, 0.2641], ["H", 0.6667, 0.1667, 0.2641], ["H", 0.8333, 0.5, 0.2641], ["H", 0.0, 0.8333, 0.2641], ["H", 0.0, 0.3333, 0.2641], ["Si", 0.4967, 0.5896, 0.7866], ["Si", 0.6065, 0.2281, 0.7219], ["O", 0.8223, 0.9941, 0.8025], ["N", 0.6133, 0.2426, 0.7605], ["O", 0.4996, 0.4428, 0.654], ["N", 0.0041, 0.0608, 0.9629], ["O", 0.3367, 0.2168, 0.9639], ["N", 0.4714, 0.9701, 0.6531], ["O", 0.1506, 0.3546, 0.9648], ["O", 0.6961, 0.9435, 0.7479], ["N", 0.6123, 0.2889, 0.9578], ["Si", 0.9971, 0.6841, 0.9486], ["O", 0.9477, 0.7248, 0.8064], ["Si", 0.3969, 0.9177, 0.8341], ["N", 0.6865, 0.1389, 0.7057], ["N", 0.6521, 0.8256, 0.9589], ["Si", 0.8461, 0.1737, 0.8916], ["O", 0.8109, 0.1656, 0.6503], ["O", 0.8453, 0.6733, 0.6493], ["O", 0.4147, 0.0702, 0.923], ["O", 0.4857, 0.972, 0.8022], ["N", 0.7093, 0.1222, 0.9183], ["Si", 0.7667, 0.3907, 0.7726], ["O", 0.3611, 0.3694, 0.7163], ["O", 0.9109, 0.3176, 0.8712], ["Si", 0.0284, 0.3793, 0.7905], ["O", 0.4494, 0.3476, 0.911], ["Al", 0.6922, 0.6777, 0.9399], ["Si", 0.2648, 0.5877, 0.7431], ["N", 0.5193, 0.8342, 0.9117], ["Si", 0.7913, 0.5641, 0.7193], ["Si", 0.986, 0.6789, 0.665], ["Si", 0.4848, 0.1041, 0.7828], ["O", 0.0038, 0.5472, 0.6502], ["O", 0.279, 0.7411, 0.7494], ["Si", 0.0019, 0.0256, 0.926], ["O", 0.1989, 0.1469, 0.7539], ["O", 0.3856, 0.0211, 0.7541], ["Si", 0.7074, 0.9918, 0.7124], ["Si", 0.0425, 0.7406, 0.8835], ["N", 0.6564, 0.5985, 0.715], ["N", 0.5169, 0.9832, 0.9638], ["O", 0.4927, 0.0301, 0.8622], ["O", 0.9504, 0.6742, 0.9144], ["O", 0.3986, 0.6022, 0.8129], ["O", 0.9439, 0.6601, 0.7002], ["Si", 0.0863, 0.9865, 0.7671], ["O", 0.2259, 0.8709, 0.8293], ["O", 0.3637, 0.6836, 0.6528], ["N", 0.672, 0.3168, 0.6537], ["O", 0.1991, 0.4973, 0.8584], ["Si", 0.2068, 0.2222, 0.7224], ["N", 0.1138, 0.2901, 0.6612], ["Al", 0.878, 0.9225, 0.8711], ["O", 0.1354, 0.8241, 0.6516], ["Si", 0.0155, 0.1027, 0.6768], ["Si", 0.5379, 0.9137, 0.8765], ["O", 0.1177, 0.862, 0.7554], ["N", 0.4225, 0.7861, 0.8516], ["O", 0.214, 0.5379, 0.7079], ["Si", 0.2436, 0.9525, 0.9246], ["O", 0.5654, 0.4084, 0.8565], ["O", 0.2663, 0.8892, 0.7039], ["O", 0.0236, 0.6003, 0.8664], ["Si", 0.5119, 0.3024, 0.6672], ["O", 0.9835, 0.0888, 0.8518], ["O", 0.875, 0.3269, 0.7741], ["N", 0.1579, 0.8424, 0.9575], ["O", 0.9863, 0.9923, 0.6496], ["N", 0.4284, 0.5966, 0.7513], ["N", 0.7333, 0.9875, 0.8763], ["N", 0.4664, 0.2, 0.6991], ["O", 0.9971, 0.5438, 0.9631], ["O", 0.6659, 0.6033, 0.904], ["O", 0.7295, 0.4575, 0.8047], ["O", 0.6476, 0.8407, 0.649], ["Si", 0.5059, 0.8366, 0.6647], ["O", 0.0551, 0.2505, 0.8014], ["Si", 0.707, 0.9404, 0.9172], ["O", 0.0856, 0.2733, 0.7201], ["O", 0.0119, 0.4619, 0.8191], ["Si", 0.2596, 0.8744, 0.7392], ["Si", 0.036, 0.4658, 0.8548], ["O", 0.1448, 0.0244, 0.9154], ["Si", 0.0676, 0.863, 0.8263], ["N", 0.9888, 0.8358, 0.8613], ["Al", 0.3607, 0.0222, 0.6777], ["Si", 0.4842, 0.3445, 0.9464], ["Si", 0.7739, 0.8923, 0.7725], ["Si", 0.7758, 0.2563, 0.6757], ["O", 0.481, 0.4346, 0.7918], ["N", 0.9876, 0.1793, 0.9142], ["N", 0.84, 0.886, 0.914], ["Si", 0.0937, 0.3821, 0.6928], ["O", 0.8624, 0.0312, 0.6961], ["O", 0.2081, 0.8364, 0.8973], ["O", 0.4492, 0.5567, 0.8715], ["N", 0.6872, 0.71, 0.7857], ["O", 0.9365, 0.3659, 0.69], ["O", 0.8603, 0.211, 0.9669], ["Si", 0.3667, 0.6074, 0.8487], ["Al", 0.5397, 0.3612, 0.8196], ["Si", 0.7994, 0.6317, 0.7884], ["O", 0.1522, 0.4788, 0.7675], ["O", 0.1449, 0.0978, 0.6964], ["Si", 0.4884, 0.8203, 0.9492], ["O", 0.9214, 0.9244, 0.7554], ["N", 0.8275, 0.5587, 0.7566], ["Si", 0.9887, 0.0911, 0.8161], ["N", 0.0853, 0.0074, 0.8054], ["O", 0.3587, 0.1605, 0.6499], ["O", 0.8492, 0.6862, 0.9634], ["O", 0.4499, 0.1811, 0.8098], ["O", 0.5564, 0.8514, 0.6995], ["Si", 0.5757, 0.1276, 0.9395], ["Si", 0.493, 0.5251, 0.726], ["Si", 0.5335, 0.4771, 0.8855], ["O", 0.3454, 0.6852, 0.9637], ["O", 0.7335, 0.3932, 0.7111], ["N", 0.5434, 0.5124, 0.9616], ["Si", 0.0027, 0.219, 0.9516]]}, "structure_after_r2scan": {"lattice_angstrom": [[9.228, 5.328, 0.0], [-9.228, 5.328, 0.0], [0.0, 0.0, 44.581]], "sites_fractional": [["Si", 0.0001, 0.5028, 0.614], ["Si", 0.161, 0.8276, 0.614], ["Si", 0.9953, 0.992, 0.613], ["Si", 0.1539, 0.3191, 0.6208], ["Si", 0.3365, 0.6626, 0.6158], ["Si", 0.3337, 0.1595, 0.613], ["Si", 0.4977, 0.4836, 0.6177], ["Si", 0.6632, 0.8295, 0.613], ["Si", 0.493, 0.9901, 0.615], ["Si", 0.6712, 0.3255, 0.6146], ["Si", 0.8303, 0.662, 0.6131], ["Si", 0.8261, 0.161, 0.6141], ["C", 0.1701, 0.6647, 0.6008], ["C", 0.328, 0.9925, 0.6002], ["C", 0.165, 0.1628, 0.6022], ["C", 0.3284, 0.4881, 0.6052], ["C", 0.4968, 0.8275, 0.5991], ["C", 0.5016, 0.3262, 0.6003], ["C", 0.6605, 0.658, 0.602], ["C", 0.8314, 0.9969, 0.6], ["C", 0.6611, 0.1577, 0.5998], ["C", 0.8316, 0.4957, 0.5997], ["C", 0.9966, 0.8281, 0.5991], ["C", 0.9976, 0.3309, 0.6026], ["Si", 0.168, 0.6668, 0.5584], ["Si", 0.3323, 0.9983, 0.558], ["Si", 0.1666, 0.1672, 0.5589], ["Si", 0.3319, 0.497, 0.56], ["Si", 0.4991, 0.8326, 0.5578], ["Si", 0.5009, 0.3326, 0.5582], ["Si", 0.6647, 0.6642, 0.5587], ["Si", 0.8326, 0.9997, 0.558], ["Si", 0.6653, 0.1649, 0.5581], ["Si", 0.8327, 0.4988, 0.5579], ["Si", 0.9996, 0.8326, 0.5576], ["Si", 0.0003, 0.3334, 0.5592], ["C", 0.1667, 0.5, 0.5442], ["C", 0.3333, 0.8333, 0.5442], ["C", 0.1667, 1.0, 0.5442], ["C", 0.3333, 0.3333, 0.5442], ["C", 0.5, 0.6667, 0.5442], ["C", 0.5, 0.1667, 0.5442], ["C", 0.6667, 0.5, 0.5442], ["C", 0.8333, 0.8333, 0.5442], ["C", 0.6667, 1.0, 0.5442], ["C", 0.8333, 0.3333, 0.5442], ["C", 0.0, 0.6667, 0.5442], ["C", 0.0, 0.1667, 0.5442], ["Si", 0.1667, 0.5, 0.5018], ["Si", 0.3333, 0.8333, 0.5018], ["Si", 0.1667, 1.0, 0.5018], ["Si", 0.3333, 0.3333, 0.5018], ["Si", 0.5, 0.6667, 0.5018], ["Si", 0.5, 0.1667, 0.5018], ["Si", 0.6667, 0.5, 0.5018], ["Si", 0.8333, 0.8333, 0.5018], ["Si", 0.6667, 1.0, 0.5018], ["Si", 0.8333, 0.3333, 0.5018], ["Si", 0.0, 0.6667, 0.5018], ["Si", 0.0, 0.1667, 0.5018], ["C", 0.1667, 0.6667, 0.4876], ["C", 0.3333, 0.0, 0.4876], ["C", 0.1667, 0.1667, 0.4876], ["C", 0.3333, 0.5, 0.4876], ["C", 0.5, 0.8333, 0.4876], ["C", 0.5, 0.3333, 0.4876], ["C", 0.6667, 0.6667, 0.4876], ["C", 0.8333, 0.0, 0.4876], ["C", 0.6667, 0.1667, 0.4876], ["C", 0.8333, 0.5, 0.4876], ["C", 0.0, 0.8333, 0.4876], ["C", 0.0, 0.3333, 0.4876], ["Si", 0.1667, 0.6667, 0.4453], ["Si", 0.3333, 0.0, 0.4453], ["Si", 0.1667, 0.1667, 0.4453], ["Si", 0.3333, 0.5, 0.4453], ["Si", 0.5, 0.8333, 0.4453], ["Si", 0.5, 0.3333, 0.4453], ["Si", 0.6667, 0.6667, 0.4453], ["Si", 0.8333, 0.0, 0.4453], ["Si", 0.6667, 0.1667, 0.4453], ["Si", 0.8333, 0.5, 0.4453], ["Si", 0.0, 0.8333, 0.4453], ["Si", 0.0, 0.3333, 0.4453], ["C", 1.0, 0.5, 0.4313], ["C", 0.1667, 0.8333, 0.4313], ["C", 0.0, 0.0, 0.4313], ["C", 0.1667, 0.3333, 0.4313], ["C", 0.3333, 0.6667, 0.4313], ["C", 0.3333, 0.1667, 0.4313], ["C", 0.5, 0.5, 0.4313], ["C", 0.6667, 0.8333, 0.4313], ["C", 0.5, 1.0, 0.4313], ["C", 0.6667, 0.3333, 0.4313], ["C", 0.8333, 0.6667, 0.4313], ["C", 0.8333, 0.1667, 0.4313], ["Si", 1.0, 0.5, 0.3888], ["Si", 0.1667, 0.8333, 0.3888], ["Si", 0.0, 0.0, 0.3888], ["Si", 0.1667, 0.3333, 0.3888], ["Si", 0.3333, 0.6667, 0.3888], ["Si", 0.3333, 0.1667, 0.3888], ["Si", 0.5, 0.5, 0.3888], ["Si", 0.6667, 0.8333, 0.3888], ["Si", 0.5, 1.0, 0.3888], ["Si", 0.6667, 0.3333, 0.3888], ["Si", 0.8333, 0.6667, 0.3888], ["Si", 0.8333, 0.1667, 0.3888], ["C", 0.1667, 0.6667, 0.3746], ["C", 0.3333, 0.0, 0.3746], ["C", 0.1667, 0.1667, 0.3746], ["C", 0.3333, 0.5, 0.3746], ["C", 0.5, 0.8333, 0.3746], ["C", 0.5, 0.3333, 0.3746], ["C", 0.6667, 0.6667, 0.3746], ["C", 0.8333, 0.0, 0.3746], ["C", 0.6667, 0.1667, 0.3746], ["C", 0.8333, 0.5, 0.3746], ["C", 0.0, 0.8333, 0.3746], ["C", 0.0, 0.3333, 0.3746], ["H", 0.1667, 0.6667, 0.3506], ["H", 0.3333, 0.0, 0.3506], ["H", 0.1667, 0.1667, 0.3506], ["H", 0.3333, 0.5, 0.3506], ["H", 0.5, 0.8333, 0.3506], ["H", 0.5, 0.3333, 0.3506], ["H", 0.6667, 0.6667, 0.3506], ["H", 0.8333, 0.0, 0.3506], ["H", 0.6667, 0.1667, 0.3506], ["H", 0.8333, 0.5, 0.3506], ["H", 0.0, 0.8333, 0.3506], ["H", 0.0, 0.3333, 0.3506], ["Si", 0.0001, 0.5076, 0.0002], ["Si", 0.1723, 0.843, 0.9974], ["Si", 0.0026, 0.0109, 0.9999], ["Si", 0.1692, 0.3423, 0.0013], ["Si", 0.3346, 0.6693, 0.0008], ["Si", 0.3344, 0.1791, 1.0], ["Si", 0.5097, 0.5057, 0.9986], ["Si", 0.67, 0.8387, 0.999], ["Si", 0.5036, 0.9992, 0.0008], ["Si", 0.6574, 0.3257, 0.9969], ["Si", 0.8349, 0.6709, 0.0014], ["Si", 0.8368, 0.1758, 0.0026], ["C", 0.1688, 0.6736, 0.0134], ["C", 0.3364, 0.0078, 0.012], ["C", 0.1678, 0.1735, 0.0149], ["C", 0.3389, 0.5046, 0.0133], ["C", 0.5015, 0.8334, 0.0151], ["C", 0.5024, 0.3377, 0.0145], ["C", 0.6711, 0.6739, 0.0139], ["C", 0.8337, 0.0048, 0.0143], ["C", 0.6671, 0.1693, 0.0142], ["C", 0.8283, 0.4988, 0.0128], ["C", 0.0039, 0.8401, 0.0128], ["C", 0.0034, 0.3436, 0.0155], ["Si", 0.1671, 0.6681, 0.0561], ["Si", 0.3332, 0.001, 0.0557], ["Si", 0.167, 0.1679, 0.0567], ["Si", 0.3345, 0.5004, 0.0561], ["Si", 0.5006, 0.8331, 0.0568], ["Si", 0.5008, 0.3341, 0.0563], ["Si", 0.6671, 0.6678, 0.0564], ["Si", 0.8326, 0.9999, 0.0565], ["Si", 0.6664, 0.1676, 0.0565], ["Si", 0.8311, 0.4984, 0.0559], ["Si", 0.0011, 0.8349, 0.056], ["Si", 0.0008, 0.3357, 0.0571], ["C", 0.1667, 0.5, 0.0705], ["C", 0.3333, 0.8333, 0.0705], ["C", 0.1667, 1.0, 0.0705], ["C", 0.3333, 0.3333, 0.0705], ["C", 0.5, 0.6667, 0.0705], ["C", 0.5, 0.1667, 0.0705], ["C", 0.6667, 0.5, 0.0705], ["C", 0.8333, 0.8333, 0.0705], ["C", 0.6667, 1.0, 0.0705], ["C", 0.8333, 0.3333, 0.0705], ["C", 0.0, 0.6667, 0.0705], ["C", 0.0, 0.1667, 0.0705], ["Si", 0.1667, 0.5, 0.113], ["Si", 0.3333, 0.8333, 0.113], ["Si", 0.1667, 1.0, 0.113], ["Si", 0.3333, 0.3333, 0.113], ["Si", 0.5, 0.6667, 0.113], ["Si", 0.5, 0.1667, 0.113], ["Si", 0.6667, 0.5, 0.113], ["Si", 0.8333, 0.8333, 0.113], ["Si", 0.6667, 1.0, 0.113], ["Si", 0.8333, 0.3333, 0.113], ["Si", 0.0, 0.6667, 0.113], ["Si", 0.0, 0.1667, 0.113], ["C", 0.1667, 0.6667, 0.1271], ["C", 0.3333, 0.0, 0.1271], ["C", 0.1667, 0.1667, 0.1271], ["C", 0.3333, 0.5, 0.1271], ["C", 0.5, 0.8333, 0.1271], ["C", 0.5, 0.3333, 0.1271], ["C", 0.6667, 0.6667, 0.1271], ["C", 0.8333, 0.0, 0.1271], ["C", 0.6667, 0.1667, 0.1271], ["C", 0.8333, 0.5, 0.1271], ["C", 0.0, 0.8333, 0.1271], ["C", 0.0, 0.3333, 0.1271], ["Si", 0.1667, 0.6667, 0.1694], ["Si", 0.3333, 0.0, 0.1694], ["Si", 0.1667, 0.1667, 0.1694], ["Si", 0.3333, 0.5, 0.1694], ["Si", 0.5, 0.8333, 0.1694], ["Si", 0.5, 0.3333, 0.1694], ["Si", 0.6667, 0.6667, 0.1694], ["Si", 0.8333, 0.0, 0.1694], ["Si", 0.6667, 0.1667, 0.1694], ["Si", 0.8333, 0.5, 0.1694], ["Si", 0.0, 0.8333, 0.1694], ["Si", 0.0, 0.3333, 0.1694], ["C", 1.0, 0.5, 0.1834], ["C", 0.1667, 0.8333, 0.1834], ["C", 0.0, 0.0, 0.1834], ["C", 0.1667, 0.3333, 0.1834], ["C", 0.3333, 0.6667, 0.1834], ["C", 0.3333, 0.1667, 0.1834], ["C", 0.5, 0.5, 0.1834], ["C", 0.6667, 0.8333, 0.1834], ["C", 0.5, 1.0, 0.1834], ["C", 0.6667, 0.3333, 0.1834], ["C", 0.8333, 0.6667, 0.1834], ["C", 0.8333, 0.1667, 0.1834], ["Si", 1.0, 0.5, 0.2259], ["Si", 0.1667, 0.8333, 0.2259], ["Si", 0.0, 0.0, 0.2259], ["Si", 0.1667, 0.3333, 0.2259], ["Si", 0.3333, 0.6667, 0.2259], ["Si", 0.3333, 0.1667, 0.2259], ["Si", 0.5, 0.5, 0.2259], ["Si", 0.6667, 0.8333, 0.2259], ["Si", 0.5, 1.0, 0.2259], ["Si", 0.6667, 0.3333, 0.2259], ["Si", 0.8333, 0.6667, 0.2259], ["Si", 0.8333, 0.1667, 0.2259], ["C", 0.1667, 0.6667, 0.2401], ["C", 0.3333, 0.0, 0.2401], ["C", 0.1667, 0.1667, 0.2401], ["C", 0.3333, 0.5, 0.2401], ["C", 0.5, 0.8333, 0.2401], ["C", 0.5, 0.3333, 0.2401], ["C", 0.6667, 0.6667, 0.2401], ["C", 0.8333, 0.0, 0.2401], ["C", 0.6667, 0.1667, 0.2401], ["C", 0.8333, 0.5, 0.2401], ["C", 0.0, 0.8333, 0.2401], ["C", 0.0, 0.3333, 0.2401], ["H", 0.1667, 0.6667, 0.2641], ["H", 0.3333, 0.0, 0.2641], ["H", 0.1667, 0.1667, 0.2641], ["H", 0.3333, 0.5, 0.2641], ["H", 0.5, 0.8333, 0.2641], ["H", 0.5, 0.3333, 0.2641], ["H", 0.6667, 0.6667, 0.2641], ["H", 0.8333, 0.0, 0.2641], ["H", 0.6667, 0.1667, 0.2641], ["H", 0.8333, 0.5, 0.2641], ["H", 0.0, 0.8333, 0.2641], ["H", 0.0, 0.3333, 0.2641], ["Si", 0.503, 0.5754, 0.7863], ["Si", 0.6073, 0.2132, 0.722], ["O", 0.8269, 0.9787, 0.8016], ["N", 0.6183, 0.2299, 0.7604], ["O", 0.4998, 0.4368, 0.654], ["N", 0.0045, 0.0516, 0.9628], ["O", 0.3363, 0.2131, 0.9638], ["N", 0.4709, 0.9629, 0.6531], ["O", 0.1488, 0.3459, 0.9645], ["O", 0.7036, 0.9302, 0.7472], ["N", 0.6102, 0.2806, 0.9579], ["Si", 0.9975, 0.6747, 0.9484], ["O", 0.9531, 0.7085, 0.8061], ["Si", 0.3995, 0.9025, 0.8338], ["N", 0.6891, 0.1269, 0.7054], ["N", 0.6534, 0.82, 0.9588], ["Si", 0.8445, 0.1607, 0.8914], ["O", 0.8129, 0.1633, 0.6504], ["O", 0.8483, 0.6679, 0.6494], ["O", 0.4133, 0.0621, 0.9229], ["O", 0.4887, 0.9554, 0.8019], ["N", 0.7076, 0.1138, 0.9177], ["Si", 0.7728, 0.3763, 0.7724], ["O", 0.3614, 0.3554, 0.7159], ["O", 0.9164, 0.304, 0.8705], ["Si", 0.0333, 0.3628, 0.7904], ["O", 0.4511, 0.3379, 0.9106], ["Al", 0.6949, 0.6698, 0.9389], ["Si", 0.2699, 0.5714, 0.743], ["N", 0.5213, 0.8248, 0.9117], ["Si", 0.7957, 0.5484, 0.7189], ["Si", 0.9884, 0.672, 0.6649], ["Si", 0.491, 0.0889, 0.7824], ["O", 0.0045, 0.5398, 0.65], ["O", 0.282, 0.7242, 0.7489], ["Si", 0.9997, 0.0121, 0.9263], ["O", 0.2021, 0.1311, 0.7533], ["O", 0.4001, 0.0064, 0.7526], ["Si", 0.71, 0.98, 0.712], ["Si", 0.0454, 0.7247, 0.8834], ["N", 0.6584, 0.5783, 0.7141], ["N", 0.5179, 0.9772, 0.9634], ["O", 0.4956, 0.0157, 0.8617], ["O", 0.9521, 0.6562, 0.9141], ["O", 0.4047, 0.5906, 0.8121], ["O", 0.9474, 0.6483, 0.7], ["Si", 0.0918, 0.9712, 0.7672], ["O", 0.2286, 0.855, 0.829], ["O", 0.3645, 0.6773, 0.6527], ["N", 0.6739, 0.313, 0.6539], ["O", 0.2066, 0.4796, 0.8579], ["Si", 0.2085, 0.2067, 0.7219], ["N", 0.1163, 0.2807, 0.6608], ["Al", 0.879, 0.9052, 0.8715], ["O", 0.1365, 0.8184, 0.6515], ["Si", 0.0178, 0.0934, 0.6766], ["Si", 0.5411, 0.9004, 0.8762], ["O", 0.1297, 0.8505, 0.7563], ["N", 0.4253, 0.7715, 0.8516], ["O", 0.2201, 0.5231, 0.7078], ["Si", 0.2428, 0.9427, 0.9243], ["O", 0.5726, 0.3927, 0.8565], ["O", 0.2693, 0.8781, 0.7036], ["O", 0.0362, 0.5878, 0.8667], ["Si", 0.514, 0.2973, 0.6676], ["O", 0.984, 0.0689, 0.8517], ["O", 0.8794, 0.3105, 0.7743], ["N", 0.1564, 0.8343, 0.9573], ["O", 0.9873, 0.9848, 0.6491], ["N", 0.4342, 0.5822, 0.751], ["N", 0.7358, 0.9758, 0.8767], ["N", 0.4692, 0.1913, 0.6992], ["O", 0.9964, 0.5353, 0.9635], ["O", 0.6722, 0.5889, 0.9039], ["O", 0.7349, 0.4425, 0.8043], ["O", 0.6477, 0.8365, 0.6489], ["Si", 0.5055, 0.83, 0.6648], ["O", 0.0588, 0.2338, 0.8016], ["Si", 0.7088, 0.93, 0.9181], ["O", 0.0859, 0.2559, 0.7192], ["O", 0.0202, 0.4487, 0.8188], ["Si", 0.2671, 0.8601, 0.7389], ["Si", 0.0442, 0.4515, 0.8544], ["O", 0.1436, 0.014, 0.915], ["Si", 0.07, 0.8467, 0.8263], ["N", 0.9883, 0.8167, 0.8611], ["Al", 0.3609, 0.0144, 0.6777], ["Si", 0.4848, 0.338, 0.9462], ["Si", 0.7801, 0.8768, 0.7717], ["Si", 0.7791, 0.2533, 0.6764], ["O", 0.4862, 0.4203, 0.7919], ["N", 0.983, 0.1636, 0.9143], ["N", 0.8386, 0.8699, 0.9145], ["Si", 0.0975, 0.3698, 0.6925], ["O", 0.864, 0.0186, 0.6956], ["O", 0.2095, 0.826, 0.8974], ["O", 0.4613, 0.5476, 0.8702], ["N", 0.6933, 0.6945, 0.7847], ["O", 0.9428, 0.3586, 0.6902], ["O", 0.8607, 0.2022, 0.9664], ["Si", 0.3732, 0.5939, 0.848], ["Al", 0.5449, 0.3454, 0.8193], ["Si", 0.8052, 0.6165, 0.7879], ["O", 0.1566, 0.4599, 0.767], ["O", 0.1476, 0.0845, 0.6955], ["Si", 0.4891, 0.8139, 0.9491], ["O", 0.9276, 0.9065, 0.7549], ["N", 0.8336, 0.5433, 0.7562], ["Si", 0.9913, 0.0737, 0.8161], ["N", 0.0891, 0.9917, 0.8054], ["O", 0.3619, 0.1559, 0.65], ["O", 0.8506, 0.6793, 0.963], ["O", 0.4536, 0.1651, 0.8093], ["O", 0.5564, 0.8402, 0.6995], ["Si", 0.5758, 0.1208, 0.939], ["Si", 0.4963, 0.5094, 0.7256], ["Si", 0.5403, 0.4645, 0.8849], ["O", 0.346, 0.6801, 0.9637], ["O", 0.7396, 0.3771, 0.7106], ["N", 0.5449, 0.5067, 0.9611], ["Si", 0.0026, 0.2087, 0.9514]]}, "definitions": "The barrier for holes is the channel's valence edge less the insulator's, and that for electrons is the insulator's conduction edge less the channel's. By our own rule, the glass's valence edge passes over one filled level for every 20 anions, which in oxides usually puts it 0.2 to 0.7 eV under the highest, and with nitrogen can put it further. Its conduction edge passes over up to as many empty levels that are spread over fewer than ten atoms.", "run_times": ["r²SCAN and HSE06 on the channel's crystal (8 atoms): 8 s on 16 vCPUs (Intel Xeon).", "melt, quench and vibrations of the glass with PET-MAD, 6 runs (121 atoms): 1,968 to 2,342 s each on 4 vCPUs (AMD EPYC).", "r²SCAN relaxation of the glass in the DFT code, 6 runs (121 atoms): 79 to 375 s each on 16 vCPUs (AMD EPYC, Intel Xeon).", "levels of the glass in the DFT code, once with HSE06 and twice with dielectric-dependent PBE0, 6 runs (121 atoms): 205 to 461 s each on 16 vCPUs (AMD EPYC, Intel Xeon).", "melt and quench of the insulator on the channel with PET-MAD, 10 runs (289 atoms): 1,358 to 1,870 s each on 16 vCPUs (AMD EPYC).", "r²SCAN relaxation of the stack in the DFT code, 10 runs (385 atoms): 147 to 444 s each on 16 vCPUs (AMD EPYC, Intel Xeon)."]}